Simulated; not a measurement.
{"formula": "HfS2", "space_group": "P-3m1", "property": "point defect", "of": {"defect": "Zr on Hf's site"}, "method": {"name": "HSE06 supercell at one k-point, with the atoms relaxed from where r²SCAN+rVV10 left them after a search in PBEsol, and corrected for its size, with r²SCAN+rVV10's changes of energy in a larger supercell of 108 atoms", "program": "VASP 6.6.1, with our DFT code for the band gap and the permittivities, and pydefect 0.10.1 for the correction", "known_error": "This sort of defect wasn't checked systematically, but donors' levels deeper than 0.1 eV were 0.3 eV from measured ones on average, and anion vacancies' 0.5 eV; those tests had no larger supercell and no relaxation in the hybrid."}, "notes": ["Charges from +2 to −2 were calculated, in a supercell of 54 atoms whose images lie 10.9 Å apart. There, at one mean-value k-point, away from Γ, VASP relaxed 17 defect structures with PBEsol, and then, with r²SCAN+rVV10, the best at each charge that the defect held. A relaxation stops, often at its first step in the second functional, once it is predicted to gain under 4 meV more in the first or 8 meV in the second, and that gain is counted. One that runs out of steps may have up to 50 meV left. The size correction (after Kumagai and Oba) uses a static permittivity of 5 to 36 by axis.", "Where Zr has a partly filled d or f shell, its levels are less sure, since its starting structures and spins are r²SCAN's, and a hybrid too can misplace such a shell.", "An electron that might trap itself beside it wasn't sought. Only the nearest neighbours are listed, so longer bonds may be left out.", "The remaining notes are on the crystal's structure and ground state.", "The gap in r²SCAN+rVV10 is typically 20 to 30% too narrow, by our tests."], "caution": "The crystal's structure or ground state is in some doubt; see the notes after the results.", "values": {"host_band_gap_eV": 1.88, "stable_charges": [0], "transition_levels": []}, "structure": {"cell": {"a": 3.63, "c": 5.88}, "sites": [["Hf", "1a", 0, 0, 0], ["S", "2d", "1/3", "2/3", 0.2445]], "relaxed_in": "r²SCAN+rVV10", "starting_structure": "a calculated one from the Materials Project"}, "ground_state": {"method": "r²SCAN+rVV10", "program": "our DFT code", "energy_above_hull_meV_per_atom": 0, "magnetic_order": "none"}, "notes_on_the_results": {"notes": ["VASP then relaxed the perfect cell and two of the defect's structures in HSE06, on the same lattice but without dispersion forces. The perfect cell's atoms moved by up to 0.01 Å, which gained 0.01 eV, and the defect's structures were given the same moves beforehand. The valence-band top is the perfect cell's highest level, moved by r²SCAN's step from its k-point to the true top. The gap of 1.88 eV is HSE06's by our DFT code on r²SCAN's structure, plus the 0.02 eV by which relaxing widened it at the cell's k-point. These values leave out spin–orbit coupling, which hardly changes the ground state's gap.", "With r²SCAN+rVV10, VASP also relaxed the states that are stable or nearly so in a larger supercell, of 108 atoms whose images lie 13.9 Å apart, and corrected them likewise. That changed their energies by 0.00 eV at 0. HSE06 wasn't run in that cell, and its energies at those charges are given the same changes.", "The defect is neutral at every Fermi level, with no level found in the gap. No positive state was found to be stable in the gap. No negative state was found to be stable in the gap.", "Counting from the valence-band top, the study from r²SCAN+rVV10's energies, in HSE06's gap of 1.86 eV on r²SCAN's structure, has no level in the gap.", "At a charge of 0, it has 6 S at 2.55 Å, where Hf had 6 S at 2.54 Å.", "The defect's own relaxation in HSE06 gained 0.01 eV at +2 and 0.01 eV at 0.", "The remaining notes are on the crystal's structure and ground state.", "Only estimates put some other structures of this formula higher, so one may still be lower. They rest on stored DFT results in our DFT code's r²SCAN, shifted by a fit to the scale of our DFT code's r²SCAN+rVV10. Only the shift depends on structures that a learned potential relaxed."]}, "run_times": {"this_property": ["Our DFT code, r²SCAN single point, 2 runs (3 atoms): 3 s (196 k-points) and 5 s (700 k-points) on 4 vCPUs (AMD EPYC).", "Our DFT code, r²SCAN single point with band energies, 3 runs (3 atoms): from 4 s (320 k-points, bands at 4 k-points) to 6 s (196 k-points, bands at 119 k-points) on 4 vCPUs (AMD EPYC), summing to 15 s.", "Our DFT code, HSE06 single point with band energies (3 atoms, 288 k-points, bands at 4 k-points): 27 s on 16 vCPUs (AMD EPYC).", "Our DFT code, r²SCAN DFPT Γ-point phonons, permittivity and Born charges with their ground state (3 atoms, 288 k-points, 288-point k-mesh for the density and further k-points of its own for the field's response): 22 s on 4 vCPUs (AMD EPYC).", "pydefect, finite-size charge corrections, 20 runs: 2 to 3 s each on 4 vCPUs (AMD EPYC), summing to 59 s.", "Its runs, timed or not, include those on the perfect crystal, and the semilocal search for the defect's structures."]}}